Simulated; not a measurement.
{"formula": "Rb3Ce2AcSe6", "space_group": "C2/m", "property": "orbital make-up of the electronic states", "method": {"name": "r²SCAN+rVV10, with Löwdin's projections of the states", "program": "our DFT code", "known_error": "In our tests on 61 crystals, our DFT code and VASP agreed within 0.05 eV on a centre and 1 point on a share nine times in ten, but another choice of orbitals often changes a share by 10 to 60% of itself, and typically moves a centre by 0.1 eV, or by 0.3 for an early metal's d and 0.7 for a metal's p."}, "notes": ["Our DFT code projects the states on free atoms' orbitals, made orthogonal by Löwdin's method, and our own script averages over energy, so counts and shares are approximate.", "A shell's centre is the mean energy of the middle 80% of its filled states, over all its element's atoms, and its marks are the means around their 10% and 90% points. Its count includes its share of the bonds, so a formally empty shell has one too.", "Energies are from the valence-band top, and states are counted down to −12 eV, or −17 for Rb 4p, Ce 5d, Ac 6d and Se 4p. A shell may have gaps between its marks, so its centre is a mean and needn't be a level. Weight in a distant band can pull a mark far out, and the centre too.", "The shares of the highest filled and the lowest empty state are means over any states that are degenerate with them. Those within 0.3 eV can differ, since a flatter band nearby can outweigh that state.", "The rest of the states lies in shells that aren't named, such as most elements' outer s, or in no orbital, as between the atoms. Most metals' empty p shells aren't projected on, so their neighbours' counts and shares take in part of that weight.", "The d shells of Ce and Ac are wide enough to take in part of the neighbours' states, so their weight in the filled states can be too high.", "The f shell of Ac is empty in the free atom, so its count is mixed in from other states, and its weight in the filled states depends much on the projection.", "These states are calculated without spin–orbit coupling, which would split Ce 4f, Rb 4p and Se 4p.", "The remaining notes are on the crystal's structure and ground state.", "r²SCAN leaves the 4f electron of trivalent Ce at the Fermi level, which can make an insulator a metal. A partly filled 4f shell has several states in r²SCAN, and a calculation can end in one that is up to 0.1 eV per atom above the lowest.", "r²SCAN+rVV10 can choose the wrong magnetic order, or give one to a crystal that really has none."], "caution": "The crystal's structure or ground state is in some doubt; see the notes after the results.", "values": {"filled_shells": {"Rb 4p": {"electrons_per_atom": 6.0, "centre_eV": -11.55, "lower_mark_eV": -12.0, "upper_mark_eV": -11.4}, "Ce 5d": {"electrons_per_atom": 1.7, "centre_eV": null, "lower_mark_eV": null, "upper_mark_eV": -2.3}, "Ce 4f": {"electrons_per_atom": 1.2, "centre_eV": -0.21, "lower_mark_eV": -2.0, "upper_mark_eV": 0.0}, "Ac 6d": {"electrons_per_atom": 1.8, "centre_eV": null, "lower_mark_eV": null, "upper_mark_eV": -2.2}, "Ac 5f": {"electrons_per_atom": 0.4, "centre_eV": -2.31, "lower_mark_eV": -4.3, "upper_mark_eV": -1.7}, "Se 4p": {"electrons_per_atom": 4.8, "centre_eV": -2.5, "lower_mark_eV": -3.4, "upper_mark_eV": -1.8}}, "shares_within_0.3_eV_of_the_valence_band_top_percent": {"Ce 4f": 99}, "shares_within_0.3_eV_of_the_conduction_band_bottom_percent": {"Ce 4f": 88, "Ce 5d": 4, "Ac 6d": 3, "Se 4p": 2, "the rest": 3}, "shares_of_the_highest_filled_state_percent": {"Ce 4f": 100}, "shares_of_the_lowest_empty_state_percent": {"Ce 4f": 90, "Ac 6d": 4, "Ce 5d": 3, "Se 4p": 1, "the rest": 2}}, "structure": {"cell": {"a": 7.717, "b": 13.368, "c": 8.298, "beta": 108.1}, "sites": [["Rb", "2a", 0, 0, 0], ["Rb", "4g", 0, 0.3349, 0], ["Ce", "4h", 0, 0.1668, 0.5], ["Ac", "2d", 0, 0.5, 0.5], ["Se", "4i", 0.2254, 0, 0.7055], ["Se", "8j", 0.2403, 0.3284, 0.7056]], "relaxed_in": "r²SCAN+rVV10", "starting_structure": "a calculated one from the Alexandria database"}, "ground_state": {"method": "r²SCAN+rVV10", "program": "our DFT code", "energy_above_hull_meV_per_atom": 3, "magnetic_order": "antiferromagnetic"}, "notes_on_the_results": {"notes": ["Part of Ce 5d lies far down, among the s bands, which pull its lower mark down to −11.4 eV, and can pull its centre too, which comes out at −3.56 eV, so neither is given as a value.", "Part of Ac 6d lies far down, among the s bands, which pull its lower mark down to −12.7 eV, and can pull its centre too, which comes out at −4.05 eV, so neither is given as a value.", "The highest energy at which Rb 4p holds most of the states is −11.18 eV, and the next band begins 7.30 eV above that.", "The remaining notes are on the crystal's structure and ground state.", "Beside the open 4f shell of trivalent Ce, the gap in r²SCAN+rVV10 usually opens at the 4f levels, and one of this size was typically a third of HSE06's in our tests."]}, "run_times": {"this_property": ["Our DFT code, r²SCAN+rVV10 single point with density of states (12 atoms, 4×4×4 k-mesh, 567-point k-mesh for the density of states, spin-polarised): 4.6 min on 16 vCPUs (Intel Xeon)."]}}